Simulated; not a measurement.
{"formula": "UO2Br", "space_group": "Cmcm", "property": "band gap", "method": {"name": "HSE06, without phonons or spin–orbit coupling", "program": "dft", "known_error": "We have no test on such magnets, and in our tests on four magnetic dioxides of actinides HSE06 missed the measured gap by 0.3 eV on average."}, "notes": ["Whether the gap is direct is judged in the zone of the magnetic cell, which is twice as large as the crystal's primitive cell and folds its bands.", "Spin–orbit coupling, which is left out, splits a partly filled f shell, and may change this gap markedly.", "The remaining notes are on the crystal's structure and ground state.", "A partly filled 5f shell has several states in r²SCAN, and a calculation can end in one that is up to 0.1 eV per atom above the lowest, with another gap and another ranking of the magnetic orders.", "The ground state's moments on uranium are the spins alone, without the orbital moments that spin–orbit coupling brings. The real moments on uranium, and their order, may be quite different, or they may vanish.", "r²SCAN puts the filled 5f levels of uranium too high and the empty ones too low, so the real gap may be much wider than r²SCAN's, as it was by 1.5 to 2 eV in our tests of three dioxides.", "r²SCAN+rVV10 can choose the wrong magnetic order, or give one to a crystal that really has none."], "caution": "The crystal's structure or ground state is in some doubt; see the notes after the results.", "structure": {"cell": {"a": 4.114, "b": 20.158, "c": 4.001}, "sites": [["U", "4c", 0, 0.078, 0.25], ["O", "4c", 0, 0.5778, 0.25], ["O", "4c", 0, 0.9641, 0.25], ["Br", "4c", 0, 0.8143, 0.25]], "relaxed_in": "r²SCAN+rVV10", "starting_structure": "a measured one from the Crystallography Open Database"}, "values": {"band_gap_eV": 2.97, "gap_type": "direct", "least_direct_gap_eV": 2.97, "band_gap_with_spin_orbit_eV": null}, "ground_state": {"method": "r²SCAN+rVV10", "program": "dft", "energy_above_hull_meV_per_atom": 0, "band_gap_eV": 1.01, "band_gap_with_spin_orbit_eV": 0.8, "magnetic_order": "antiferromagnetic"}, "notes_on_the_results": {"notes": ["HSE06 with spin–orbit coupling isn't set up here for magnets. The change that the coupling makes in r²SCAN+rVV10 would leave a gap of 2.76 eV, but what it does to this partly filled shell there needn't hold in HSE06.", "The remaining notes are on the crystal's structure and ground state.", "In its magnetic order, a distortion shifts atoms by up to 0.06 Å, which is averaged out in the structure that is given."]}, "run_times": {"this_property": ["HSE06 single point with band energies, 2 runs (16 atoms, 24 k-points, bands at 6 k-points, spin-polarised): 6.8 to 7.8 min each on 16 vCPUs (AMD EPYC).", "PBEsol+U single point, 2 runs (16 atoms, 8 k-points, spin-polarised): 16 to 39 s each on 4 vCPUs (AMD EPYC).", "PBEsol+U search for the lowest filling of the orbitals (16 atoms, 8 k-points, spin-polarised, light settings): 53 s on 4 vCPUs (AMD EPYC).", "Together these used 4.0 vCPU-hours."]}}